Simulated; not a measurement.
{"material": "amorphous Cu₇₂Nb₂₈", "nominal_atomic_percent": {"Cu": 72.0, "Nb": 28.0}, "how_its_cells_were_made": "The learned potential PET-MAD-S 1.6 cooled 6 melts of about 100 atoms (starting temperature 1700 to 1900 K) at 13 to 15 K/ps, with its pressure corrected to DFT's, to 45% of their starting temperature, and then to 300 K in a few ps. VASP, in r²SCAN at one k-point, without spin, then relaxed each glass's atoms and volume at 0 K. So fast a quench leaves more disorder than a real glass has, and the composition may really crystallise or unmix.", "caution": "Some of these results are doubtful; see the notes after them.", "cell": "Number 1 of 6. One cell's values scatter about the glass's.", "atoms_in_the_cell": {"Cu": 72, "Nb": 28}, "structure": {"method": "A learned potential's quench, relaxed in r²SCAN by VASP.", "cubic_cell_side_angstrom": 11.071, "positions_angstrom": {"Cu": [[0.48, 9.54, 2.16], [6.46, 4.13, 8.63], [4.87, 2.64, 1.8], [6.4, 6.55, 0.75], [1.24, 0.97, 2.49], [9.98, 4.91, 8.84], [5.64, 6.1, 4.85], [2.54, 2.12, 9.46], [3.25, 1.9, 5.15], [5.5, 1.54, 5.62], [8.97, 5.2, 6.51], [7.11, 2.02, 1.29], [6.88, 8.24, 7.12], [0.28, 4.49, 6.64], [3.1, 1.31, 0.67], [1.09, 7.75, 4.16], [6.52, 2.42, 3.61], [9.59, 5.39, 3.11], [2.15, 6.53, 6.08], [9.54, 8.15, 3.21], [7.38, 6.62, 3.1], [1.29, 5.41, 10.3], [5.06, 7.23, 2.68], [10.91, 9.84, 4.48], [2.69, 4.24, 5.69], [2.71, 10.2, 1.36], [10.52, 6.46, 5.28], [10.43, 1.17, 4.18], [4.4, 3.12, 7.36], [7.77, 4.48, 1.54], [1.15, 2.79, 0.47], [6.0, 8.51, 4.69], [5.84, 4.28, 0.02], [6.19, 11.06, 3.81], [8.13, 7.13, 5.27], [4.15, 4.63, 9.3], [6.79, 5.88, 7.0], [1.93, 2.51, 7.18], [3.53, 8.05, 4.74], [6.15, 10.44, 6.34], [0.84, 5.08, 4.04], [8.78, 6.84, 1.16], [4.44, 8.56, 6.91], [3.83, 0.8, 3.07], [1.73, 4.79, 1.67], [8.83, 7.1, 8.09], [0.06, 3.24, 2.67], [0.2, 2.94, 9.25], [5.57, 4.83, 2.56], [4.51, 9.52, 2.96], [8.78, 2.78, 2.98], [4.35, 5.68, 6.93], [2.18, 10.03, 3.82], [8.18, 10.12, 7.81], [1.05, 2.75, 4.8], [2.68, 7.97, 2.31], [2.17, 4.74, 8.09], [10.25, 10.83, 6.56], [8.75, 3.15, 7.63], [6.69, 3.57, 6.26], [2.76, 3.07, 2.98], [3.36, 3.64, 0.23], [7.58, 4.56, 4.33], [4.8, 3.77, 4.65], [9.82, 3.61, 4.95], [4.02, 10.51, 5.21], [7.99, 5.63, 10.07], [10.7, 2.08, 6.72], [10.21, 6.97, 10.27], [1.41, 0.45, 5.6], [10.02, 8.44, 6.4], [1.06, 0.47, 8.1]], "Nb": [[8.3, 9.82, 4.96], [10.17, 4.52, 0.45], [7.65, 8.36, 10.16], [8.2, 1.33, 5.63], [3.24, 5.71, 3.59], [9.63, 0.88, 8.98], [3.08, 7.26, 8.82], [5.38, 10.96, 0.92], [3.8, 0.53, 7.53], [8.2, 2.95, 10.22], [6.76, 1.41, 7.99], [0.31, 6.83, 1.67], [0.5, 6.87, 8.05], [9.91, 1.58, 0.91], [5.59, 9.94, 8.91], [2.86, 10.32, 9.67], [8.68, 11.04, 2.61], [5.16, 1.87, 9.95], [3.65, 6.17, 0.48], [10.68, 9.33, 8.8], [9.69, 9.38, 0.42], [1.75, 9.17, 6.77], [4.62, 8.51, 0.32], [7.12, 9.02, 2.01], [5.65, 6.85, 9.22], [1.54, 8.2, 10.89], [7.64, 0.08, 10.58], [0.73, 0.2, 10.84]]}}, "density": {"method": "The volume that VASP's r²SCAN gave after the learned potential's quench.", "known_error": "Against 31 measured amorphous metals it was 3% high on average, and its root-mean-square error in a change was 9%.", "g_per_cm3": 8.78}, "resistivity": {"method": "Calculated by the Kubo–Greenwood formula, in r²SCAN without spin, by our plane-wave PAW DFT code, at 500 eV on a shifted 3×3×3 mesh. The formula's delta function is broadened to a half-width of 0.1 eV at 1/e of its height. The conductivity is averaged over the axes. The structure is VASP's relaxed one, with no thermal motion, so the temperature enters only by the Fermi function. Spin–orbit coupling, localisation beyond the cell, and a real sample's impurities, voids and surfaces are left out.", "known_error": "It narrowly missed our bar on 93 measured amorphous metals with under 40% of Mn, Fe and Co. It was about 10% low on average, and the root-mean-square error of the logarithm was 26% (32% among films), against 53% for one constant. By a split made afterwards, the 71 that are based on transition metals give 21% against 28%, with 83% of clearly different pairs in the right order, where our bar is 85%. All ten that measure over 300 µΩ cm came out at 0.4 to 0.7 of that. Only one of the 93 held nitrogen, and none was a boride or phosphide of an early transition metal.", "cautions": ["Some of these results are doubtful; see the notes after them."], "at_300_k_microohm_cm": 120.0, "at_other_broadenings_microohm_cm": {"0.05 eV": 134.0, "0.2 eV": 120.0, "0.4 eV": 119.0}, "notes_on_the_results": {"cautions": ["In this cell, the program found no broadening at which the conductivity is level at 300 K.", "Among the checked alloys that were calculated at 100 to 200 µΩ cm, one constant did as well as this method (22%), so a small difference from another such alloy may not be real."]}}, "density_of_states": {"method": "Our sums over the same levels, in r²SCAN without spin, by our plane-wave PAW DFT code, each broadened by exp(−x²/s²) with s = 0.15 eV, and counting both spins.", "known_error": "It wasn't checked against measurements. A measured Sommerfeld coefficient is larger than the bare one, by the electrons' coupling to vibrations and spins.", "at_the_fermi_level_per_ev_and_atom": 0.58}, "notes_on_the_results": {"caution": ["Some or all of this alloy's cells have partly unmixed, into domains about as wide as a cell. So the values can depend on the cell's size, and needn't be a uniform glass's."]}, "run_times": ["r²SCAN ground state and Kubo–Greenwood sums in our DFT code (100 atoms): 271 s on 16 vCPUs (AMD EPYC)."]}